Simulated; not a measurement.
{"material": "amorphous SiO₂/largely crystalline HfO₂ with an oxide layer of 50% Nb and 50% Ti", "family": "dipole layers between amorphous silica and largely crystalline hafnia", "design": {"dopant": "Nb", "codopant": "Ti", "share": 50}, "added_cations_1e14_per_cm2": {"Nb": 3.63, "Ti": 3.63}, "method": "Learned potentials made this structure. NEP89 quenched the two films, and PET-MAD relaxed them, and then, with every mass set to 25 u, melted the middle of the stack at 5000 K, held it at 3200 K for 4.5 ps, cooled it to 1400 K in 9 ps and then to 100 K, and relaxed it. r²SCAN at 500 eV (PAW, Γ point, dipole correction) then relaxed it for up to 12 steps, towards 0.12 eV/Å. Atoms tagged 0 stayed where the potentials put them, and those tagged 2 moved as one body. The undoped stacks' and crystalline oxides' values were calculated beforehand in the DFT code, with the same PAW files. A threshold shift is the vacuum step of a blank, which is the same stack with a layer of HfO₂, less this stack's.", "check_against_measurements": "This method missed its check: for six elements, differences between mean shifts were 0.32 V off, where 0.25 was allowed and predicting no change gives 0.44. That supports a large change's direction, and not its size. The other quantities are unchecked. No measured shift was compared for Nb. Measured with Ti alone, in other stacks: about +0.25 V for 1 nm of its oxide (Maeng et al., Applied Physics Letters 96, 082905, 2010).", "limits": "There is no silicon channel, gate metal or fixed charge, and the layer was put at the interface by hand. The potentials have no explicit long-range electrostatics. PET-MAD's energies favour large dipoles more than r²SCAN's do, so it probably exaggerates differences between layers. The slab's free faces can set its gap. The melt's height is fixed by an assumed volume for each oxide, which the added thickness mostly repeats.", "note": "This is one small glass. Its step scatters from glass to glass by 0.6 to 1.2 V, depending on the layer, so only the mean of many is a prediction. A state's shares are as the DFT code divides it among the atoms, and another division would give other shares.", "zero_of_the_shifts": "The blank only adds HfO₂ to HfO₂, which should shift nothing, yet its vacuum step lies 0.26 ± 0.05 V from that of the stack with no layer, for an unknown cause. So the zero of these shifts is unsure by about that much, and those from the blank were mostly more negative than the measured ones. This layer's mean shift is negative from the blank and positive from the stack with no layer, so the calculation doesn't show which way it moves a threshold.", "threshold_shift_of_all_cells_V": {"mean": -0.101, "standard_error": 0.06, "cells": 127, "mean_from_the_stack_with_no_layer": 0.162}, "r2SCAN": {"vacuum_step_hafnia_less_silica_eV": -2.877, "slab_gap_eV": 2.718, "highest_filled_state_shares": {"Si": 0.03, "O": 0.95, "Hf": 0.01, "Nb": 0.0, "Ti": 0.01}, "lowest_empty_state_shares": {"Si": 0.0, "O": 0.19, "Hf": 0.04, "Nb": 0.02, "Ti": 0.75}, "threshold_shift_V": 0.475, "largest_force_left_eV_per_angstrom": 0.463, "dopants": {"Nb": {"effective_coordination_number": 4.16, "oxygen_bond_angstrom": 1.886, "share_of_its_oxygens_on_Si": 0.18, "share_of_its_oxygens_on_Hf": 0.47}, "Ti": {"effective_coordination_number": 4.42, "oxygen_bond_angstrom": 1.88, "share_of_its_oxygens_on_Si": 0.24, "share_of_its_oxygens_on_Hf": 0.47}}, "Si_O_Si_bridges": 43, "oxygens_on_one_Si": 10, "O_O_bonds": 0}, "structure_from_the_learned_potentials": {"cell_angstrom": [10.5, 10.5, 29.0], "elements": "Si O O O O O Si Si Si O O Si O O O O Si O Si O O Si Si O O O Si O O Si O O Si Si O Si O Si O O Si Si Si O O O O O Si O O O O O O O O O Si O O O Si O Si O Si O O O Si O Hf Hf Hf O O O O O O O O O O O O Hf Hf Hf O O Hf Hf Hf O Hf Hf O Hf Hf O O O O O Hf O O O Hf Hf O Hf O O O Hf O Hf O O O O O O O O Hf O O O O O O Hf Hf Hf O Hf O O O O Nb Nb O O O O Ti O O Ti O Ti Nb O O Nb O Ti O O O O O O O O", "tags": "11100010111010010101100000010100011110001100100101010010101101101001010122221122211221111112112221212121112211112111221221111222221221212221112211111111111111111111111111", "positions_angstrom": [[6.225, 3.851, 12.374], [8.879, 4.985, 9.628], [4.484, 10.045, 9.529], [1.648, 9.165, 5.409], [3.771, 7.743, 5.031], [7.476, 1.032, 5.672], [5.037, 2.481, 10.058], [8.667, 5.42, 8.085], [4.6, 8.311, 12.857], [6.113, 1.274, 10.218], [6.018, 8.373, 12.122], [5.131, 8.196, 5.818], [0.323, 8.241, 10.78], [7.151, 5.95, 7.965], [3.136, 3.356, 6.974], [7.782, 6.998, 10.78], [9.757, 3.975, 6.063], [5.101, 4.41, 13.414], [4.71, 3.02, 6.946], [5.549, 3.735, 10.912], [1.916, 4.044, 9.345], [0.182, 9.459, 6.025], [2.316, 7.725, 5.727], [6.136, 0.165, 7.694], [9.752, 8.157, 5.688], [8.655, 4.036, 7.251], [6.038, 0.501, 6.134], [2.053, 9.971, 10.006], [9.465, 2.635, 5.257], [0.302, 1.485, 12.555], [4.958, 1.707, 6.008], [1.26, 6.576, 5.308], [10.224, 6.617, 5.872], [3.417, 9.192, 10.326], [8.113, 5.047, 15.572], [7.982, 1.825, 13.684], [8.515, 7.157, 13.89], [5.891, 5.716, 6.976], [1.317, 1.88, 8.276], [0.708, 3.971, 6.78], [6.014, 10.438, 9.285], [2.245, 3.304, 10.792], [0.189, 0.71, 8.434], [9.818, 6.382, 7.444], [4.015, 10.309, 18.866], [0.458, 9.828, 7.601], [9.933, 0.17, 5.309], [7.027, 9.321, 9.844], [9.016, 1.282, 6.025], [3.488, 2.267, 10.533], [6.062, 6.858, 5.802], [10.189, 0.33, 9.903], [9.345, 1.273, 7.646], [4.539, 5.926, 7.868], [3.534, 7.679, 9.697], [2.402, 7.455, 7.337], [7.544, 4.726, 12.086], [9.585, 5.311, 5.134], [0.622, 9.79, 10.731], [1.027, 2.461, 11.488], [4.741, 8.423, 7.389], [3.596, 9.197, 11.935], [8.496, 5.569, 11.088], [5.104, 2.772, 8.49], [7.352, 8.506, 11.218], [5.697, 9.625, 5.312], [1.774, 3.389, 7.845], [9.226, 1.814, 12.647], [5.662, 4.224, 6.376], [2.643, 4.432, 11.887], [3.788, 7.325, 8.144], [8.577, 9.108, 12.038], [4.439, 4.537, 23.529], [7.939, 9.789, 23.547], [6.189, 1.872, 22.432], [7.939, 0.757, 22.155], [2.747, 7.601, 20.236], [2.283, 5.437, 14.781], [6.191, 8.495, 23.917], [4.44, 3.284, 21.944], [7.943, 8.539, 21.962], [0.978, 9.184, 15.523], [1.029, 7.415, 18.418], [6.187, 5.684, 23.962], [6.186, 0.438, 23.968], [6.255, 6.958, 16.128], [4.354, 2.35, 18.321], [9.954, 7.665, 12.48], [4.634, 8.623, 19.857], [6.181, 6.049, 18.16], [6.204, 9.899, 20.018], [4.439, 0.756, 22.147], [9.737, 0.93, 18.677], [0.889, 3.578, 19.868], [4.439, 9.791, 23.544], [0.939, 0.758, 22.148], [0.939, 4.538, 23.535], [7.99, 3.636, 19.845], [4.442, 8.536, 21.961], [5.866, 0.868, 18.536], [7.938, 4.537, 23.533], [0.833, 2.298, 18.313], [2.689, 0.441, 23.965], [6.632, 1.67, 16.788], [5.849, 9.773, 16.718], [2.593, 4.797, 20.303], [2.691, 7.127, 22.442], [9.686, 3.245, 23.908], [9.692, 2.168, 20.346], [6.24, 2.153, 20.148], [4.432, 3.691, 19.824], [0.808, 8.715, 19.884], [9.692, 8.497, 23.918], [9.772, 6.207, 18.484], [9.704, 7.388, 20.251], [5.965, 4.329, 16.955], [7.94, 6.012, 22.149], [9.688, 1.875, 22.436], [6.224, 7.351, 20.294], [9.691, 7.128, 22.443], [2.691, 5.686, 23.962], [2.633, 2.208, 20.277], [7.99, 7.385, 18.314], [2.437, 0.98, 16.428], [1.15, 10.296, 18.71], [2.69, 3.245, 23.9], [0.935, 3.285, 21.951], [9.69, 0.44, 23.969], [2.689, 1.874, 22.431], [7.939, 3.285, 21.947], [3.05, 7.557, 16.241], [9.689, 5.685, 23.963], [0.941, 6.01, 22.148], [4.121, 5.311, 18.462], [0.94, 8.536, 21.961], [7.887, 8.769, 19.787], [0.939, 9.792, 23.543], [6.19, 7.128, 22.441], [6.188, 3.243, 23.902], [2.616, 1.219, 18.416], [9.705, 4.759, 20.034], [6.213, 4.694, 19.827], [4.441, 6.01, 22.144], [2.689, 8.498, 23.915], [7.628, 10.385, 16.148], [1.425, 7.028, 15.422], [7.891, 10.424, 18.298], [0.608, 10.416, 12.238], [8.114, 4.948, 18.11], [8.326, 2.659, 15.022], [8.276, 6.843, 15.529], [6.68, 2.403, 12.942], [0.872, 1.551, 14.093], [2.51, 6.045, 18.921], [10.194, 6.606, 16.317], [4.91, 8.199, 16.152], [7.57, 3.525, 16.596], [1.095, 4.994, 18.317], [9.6, 9.888, 20.055], [0.872, 0.448, 15.63], [7.658, 0.341, 14.315], [3.448, 5.194, 13.307], [9.699, 0.659, 16.562], [4.863, 7.707, 18.121], [8.454, 2.57, 18.201], [4.718, 8.762, 14.405], [8.35, 8.759, 16.032], [1.034, 7.506, 13.708], [3.945, 6.824, 12.858], [9.869, 5.816, 11.877]]}, "structure_after_r2SCAN": {"cell_angstrom": [10.5, 10.5, 29.0], "elements": "Si O O O O O Si Si Si O O Si O O O O Si O Si O O Si Si O O O Si O O Si O O Si Si O Si O Si O O Si Si Si O O O O O Si O O O O O O O O O Si O O O Si O Si O Si O O O Si O Hf Hf Hf O O O O O O O O O O O O Hf Hf Hf O O Hf Hf Hf O Hf Hf O Hf Hf O O O O O Hf O O O Hf Hf O Hf O O O Hf O Hf O O O O O O O O Hf O O O O O O Hf Hf Hf O Hf O O O O Nb Nb O O O O Ti O O Ti O Ti Nb O O Nb O Ti O O O O O O O O", "tags": "11100010111010010101100000010100011110001100100101010010101101101001010122221122211221111112112221212121112211112111221221111222221221212221112211111111111111111111111111", "positions_angstrom": [[6.599, 3.916, 12.288], [8.922, 5.119, 9.655], [5.11, 9.46, 9.775], [1.648, 9.165, 5.409], [3.771, 7.743, 5.031], [7.476, 1.032, 5.672], [5.232, 2.571, 10.046], [8.667, 5.42, 8.085], [5.211, 8.374, 12.843], [6.13, 1.254, 10.204], [6.548, 8.99, 12.209], [5.131, 8.196, 5.818], [1.017, 8.479, 11.029], [7.151, 5.95, 7.965], [3.136, 3.356, 6.974], [7.953, 7.265, 10.79], [9.757, 3.975, 6.063], [5.391, 4.272, 13.324], [4.71, 3.02, 6.946], [5.999, 3.755, 10.804], [2.034, 4.144, 9.282], [0.182, 9.459, 6.025], [2.316, 7.725, 5.727], [6.136, 0.165, 7.694], [9.752, 8.157, 5.688], [8.655, 4.036, 7.251], [6.038, 0.501, 6.134], [2.62, 10.194, 10.11], [9.465, 2.635, 5.257], [0.903, 1.832, 12.673], [4.958, 1.707, 6.008], [1.26, 6.576, 5.308], [10.224, 6.617, 5.872], [3.725, 9.043, 10.44], [9.412, 5.55, 15.918], [8.515, 2.23, 13.742], [8.978, 7.484, 14.032], [5.891, 5.716, 6.976], [1.317, 1.88, 8.276], [0.708, 3.971, 6.78], [6.295, 10.423, 9.287], [2.538, 3.649, 10.759], [0.189, 0.71, 8.434], [9.818, 6.382, 7.444], [5.198, 11.046, 18.971], [0.458, 9.828, 7.601], [9.933, 0.17, 5.309], [7.659, 9.688, 9.807], [9.016, 1.282, 6.025], [3.732, 2.547, 10.647], [6.062, 6.858, 5.802], [10.535, 0.339, 9.974], [9.345, 1.273, 7.646], [4.539, 5.926, 7.868], [3.476, 7.598, 9.71], [2.402, 7.455, 7.337], [7.753, 5.01, 12.133], [9.585, 5.311, 5.134], [1.168, 10.051, 10.828], [1.372, 2.876, 11.559], [4.741, 8.423, 7.389], [3.918, 8.995, 12.066], [8.67, 5.837, 11.084], [5.104, 2.772, 8.49], [7.824, 8.841, 11.198], [5.697, 9.625, 5.312], [1.774, 3.389, 7.845], [9.859, 2.166, 12.881], [5.662, 4.224, 6.376], [3.026, 4.875, 11.718], [3.788, 7.325, 8.144], [9.138, 9.273, 12.004], [5.548, 5.273, 23.673], [9.048, 10.525, 23.691], [7.297, 2.608, 22.576], [9.048, 1.493, 22.298], [3.837, 8.349, 20.305], [3.117, 6.081, 14.63], [7.299, 9.231, 24.06], [5.549, 4.02, 22.088], [9.051, 9.275, 22.105], [2.435, 9.582, 15.639], [2.002, 8.159, 18.553], [7.295, 6.42, 24.105], [7.294, 1.174, 24.112], [7.191, 7.264, 16.336], [5.482, 3.078, 18.559], [10.412, 7.843, 12.534], [5.702, 9.334, 19.968], [7.293, 6.7, 18.506], [7.308, 10.581, 20.243], [5.548, 1.492, 22.291], [10.859, 1.616, 18.739], [2.027, 4.312, 19.991], [5.547, 10.527, 23.688], [2.047, 1.494, 22.291], [2.047, 5.274, 23.678], [9.109, 4.286, 19.986], [5.55, 9.272, 22.104], [7.022, 1.624, 18.867], [9.046, 5.273, 23.676], [1.946, 3.006, 18.45], [3.798, 1.177, 24.109], [7.601, 2.025, 16.94], [6.561, 9.992, 16.354], [3.654, 5.564, 20.303], [3.799, 7.863, 22.585], [10.794, 3.981, 24.051], [10.784, 2.86, 20.458], [7.478, 2.824, 20.383], [5.413, 4.49, 19.999], [1.906, 9.419, 20.035], [10.801, 9.233, 24.061], [10.808, 6.873, 18.663], [10.755, 8.102, 20.418], [7.059, 4.824, 17.198], [9.048, 6.748, 22.293], [10.797, 2.611, 22.58], [7.298, 8.023, 20.417], [10.799, 7.864, 22.586], [3.799, 6.422, 24.106], [3.73, 2.939, 20.42], [9.052, 8.049, 18.444], [3.49, 1.644, 16.517], [2.375, 11.035, 19.005], [3.799, 3.981, 24.043], [2.043, 4.021, 22.094], [10.799, 1.176, 24.112], [3.798, 2.61, 22.574], [9.047, 4.021, 22.091], [3.949, 7.552, 16.843], [10.797, 6.421, 24.106], [2.049, 6.746, 22.292], [5.291, 6.041, 18.631], [2.048, 9.272, 22.104], [8.985, 9.446, 19.906], [2.048, 10.528, 23.687], [7.298, 7.864, 22.584], [7.296, 3.979, 24.045], [3.748, 1.946, 18.513], [10.839, 5.448, 20.195], [7.283, 5.337, 20.089], [5.549, 6.746, 22.287], [3.798, 9.234, 24.058], [8.228, 10.711, 16.277], [2.239, 7.57, 15.496], [8.879, 10.913, 18.326], [1.169, 10.791, 12.277], [9.145, 5.607, 18.404], [8.644, 3.345, 14.897], [9.094, 7.391, 15.701], [7.243, 2.526, 12.813], [1.723, 1.91, 14.11], [3.56, 6.857, 18.721], [11.208, 7.185, 16.502], [5.671, 8.298, 16.252], [8.567, 4.071, 16.666], [2.162, 5.714, 18.36], [10.678, 10.596, 20.089], [2.061, 0.888, 15.663], [8.375, 0.802, 14.506], [4.033, 5.447, 13.116], [11.069, 1.154, 16.72], [5.995, 8.416, 18.257], [9.446, 3.124, 18.295], [5.161, 8.532, 14.481], [9.352, 9.25, 16.081], [1.365, 7.947, 13.942], [5.066, 6.78, 12.561], [10.094, 6.072, 11.804]]}, "run_times": ["melt and quench of 2 cells with the learned potential PET-MAD, 64 runs (170 atoms): 3,146 to 6,176 s each on 4 vCPUs (AMD EPYC, Intel Xeon).", "r²SCAN relaxation, 128 runs (170 atoms): 121 to 944 s each on 16 vCPUs (AMD EPYC, Intel Xeon).", "HSE06 single point, 4 runs (170 atoms): 525 to 1,645 s each on 16 vCPUs (AMD EPYC, Intel Xeon)."]}